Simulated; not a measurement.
{"material": "amorphous W₇₈Ca₂₂", "family": "amorphous metals", "design": {"base": "W", "second": "Ca", "second_percent": 22, "third": null, "third_percent": 0, "fourth": null, "fourth_percent": 0}, "nominal_atomic_percent": {"Ca": 22.0, "W": 78.0}, "method": "The learned potential PET-MAD-S 1.6 cooled 6 melts of about 100 atoms (starting temperature 3000 to 3400 K) at 33 to 38 K/ps, with its pressure corrected to DFT's, to 45% of their starting temperature, and then to 300 K in a few ps. r²SCAN then relaxed each glass's atoms and volume at 0 K. So fast a quench leaves more disorder than a real glass has, and the composition may really crystallise or unmix. VASP then calculated the cells in r²SCAN at one k-point, without spin. A cell counts as relaxed if no force is over 0.15 eV/Å. A learned potential proposes how the ions follow a strain, and directions in which it slides are pinned. That can leave one cell's modulus a fifth too high. The moduli are Voigt's averages, an upper bound. Neighbours are counted within the mean of their solid-angle shells, and their means are over the atoms. The mean bond length averages each kind of bond's median. In the list of neighbours alone, the pairs of Ca with any metal are instead counted up to the first minimum in each pair's radial distribution function, pooled over our metallic glasses: 5.02 Å for Ca–Ca and 4.22 Å for Ca–W. Those minima are broad, and cutoffs that were 0.1 Å shorter would lower the count around Ca by 2%. The longest of those pairs needn't touch. The solid-angle shells leave out a large atom's furthest neighbours, so the mean coordination number is under this list's average of 12.8, and the mean bond length is shorter than it would be over this list's pairs. Counts up to those minima weren't in the check against measurements. The formation energy is from the elements' crystals and molecules, whose runs had their own cutoff and k-meshes, with no correction.", "check_against_measurements": {"summary": "Against measurements on amorphous metals, this method's mean error, and its root-mean-square error in a change, were: density 3% high and 9% (31 cases); Young's modulus 9% low and 17% (58 cases, and 2 with no value). Over amorphous materials of all sorts, they were 1% high and 2% for 50 bond lengths, and 1% high and 13% for 53 coordination numbers. No formation energy or thermal conductivity was compared. Magnetisations were compared almost only for alloys rich in Fe, Co and Ni. The spins start parallel, so a dilute alloy can keep a moment here and really be no ferromagnet, as Co₄₅Y₅₅ did, with 0.12 T.", "properties": {"density": {"bar": "missed, with an error in a change of 9%, against a bar of 5.5% and 80% for predicting no change", "least_change_taken_as_resolved": "10%"}, "Young's modulus": {"bar": "missed, with an error in a change of 17% (20% among films), against a bar of 11% and 81% for predicting no change", "least_change_taken_as_resolved": "22%"}}}, "caution": "Some of these results are doubtful; see the notes after them.", "density_g_per_cm3": {"mean": 11.517, "standard_error": 0.244, "cells": 6}, "youngs_modulus_gpa": null, "mean_coordination": {"mean": 12.187, "standard_error": 0.02, "cells": 6}, "mean_bond_length_angstrom": {"mean": 3.068, "standard_error": 0.01, "cells": 6}, "formation_energy_ev_per_atom": {"mean": 0.578, "standard_error": 0.009, "cells": 6}, "reuss_lower_bound_on_youngs_modulus_gpa": null, "neighbours": {"Ca": {"Ca": {"number": 7.348, "median_distance_angstrom": 3.976}, "W": {"number": 6.848, "median_distance_angstrom": 3.384}}, "W": {"Ca": {"number": 1.932, "median_distance_angstrom": 3.384}, "W": {"number": 10.415, "median_distance_angstrom": 2.842}}}, "notes_on_the_results": {"known_limit": "A later test found that the cells of amorphous W₇₈Ca₂₂ have partly unmixed. On average, W is 98% of the atoms in a cell's richer half and 35% in the other, where a random mix would give about 85% and 71%. The means over the cells may therefore depend on their size, and needn't be a uniform film's.", "why_null": "Values of youngs_modulus_gpa and reuss_lower_bound_on_youngs_modulus_gpa that aren't known to be sound are left out."}, "run_times": ["melt and quench on the learned potential PET-MAD-S 1.6 (with VASP's single points, to correct its pressure), 6 runs (100 atoms): 5,686 to 8,246 s each on 4 vCPUs (AMD EPYC).", "r²SCAN relaxation in VASP, 6 runs (100 atoms): 2,994 to 7,121 s each on 16 vCPUs (AMD EPYC, Intel Xeon).", "r²SCAN elastic constants in VASP, 6 runs (100 atoms): 2,230 to 6,586 s each on 16 vCPUs (AMD EPYC)."]}